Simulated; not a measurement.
{"formula": "MgHgS2", "space_group": "P3m1", "property": "self-trapping of a carrier as a small polaron", "of": {"carrier": "hole"}, "method": {"name": "r²SCAN supercell at one k-point, searched from several distortions in PBEsol, with the carrier's self-interaction avoided by taking its energy from an orbital of the distorted, neutral cell and its forces from a run with a twentieth of it, and corrected for the cell's size", "program": "VASP 6.6.1, with our DFT code for the permittivities, and pydefect 0.10.1 for the correction", "known_error": "In 34 cases in oxides and halides, of which only three were free holes, it agreed with measurement on whether a carrier traps itself."}, "notes": ["A starting distortion around a single atom was calculated for S and Hg, and for no other element. The valence-band top is mixed with Hg's 5d levels, which r²SCAN puts too high. That favours a free hole, so a hole that would trap itself may have been missed.", "The values leave out spin–orbit coupling."], "caution": "The crystal's structure or ground state is in some doubt; see the notes after the results.", "structure": {"cell": {"a": 4.108, "c": 6.66}, "sites": [["Mg", "1a", 0, 0, 0], ["Hg", "1b", "1/3", "2/3", 0.4892], ["S", "1a", 0, 0, 0.6309], ["S", "1b", "1/3", "2/3", 0.105]], "relaxed_in": "r²SCAN", "starting_structure": "a calculated one from the Open Quantum Materials Database"}, "values": {"trapping_energy_eV": 0.0}, "ground_state": {"method": "r²SCAN", "program": "our DFT code", "energy_above_hull_meV_per_atom": 40, "magnetic_order": "none"}, "notes_on_the_results": {"notes": ["The supercell has 48 atoms, and its images lie 10.6 Å apart. In that cell, at one mean-value k-point, away from Γ, VASP relaxed four starting distortions with PBEsol, in which none bound the hole, and then the likeliest of them with r²SCAN. In r²SCAN, at that k-point, the undistorted cell's highest filled orbital is 72% on S and 28% on Hg, counting only what lies within spheres about the atoms. The hole's level is the energy of the highest filled orbital of the distorted, neutral cell.", "A localised hole is only metastable, and costs 0.37 eV more than a free one at the valence-band top. So the trapping energy is given as 0. Its level lies 0.44 eV above that edge, and the distortion costs 0.81 eV.", "65% of its orbital is on one S. The S's 3 bonds to Mg, of 2.47 Å, lengthen by 0.03 Å, and its bond to Hg, of 2.56 Å, lengthens by 0.90 Å. The S moves 0.36 Å relative to those neighbours.", "These energies already include pydefect's correction for the cell's small size, mostly for the ions' polarisation beyond it. It lowers the hole's energy by 0.20 eV and deepens its level by 0.37 eV, but those parts depend on the supercell, and only the totals belong to the crystal. The correction uses a high-frequency permittivity of 5.4 to 5.9 by axis, and a static permittivity of 10.0 to 12.1 by axis.", "The remaining notes are on the crystal's structure and ground state.", "Another structure of this formula, one from Alexandria in space group Pna2_1, lies 5 meV per atom below the crystal.", "Without spin–orbit coupling, a narrow gap in r²SCAN of a compound of Sb, Te, Hg or Tl can be too wide as well as too narrow."]}, "run_times": {"this_property": ["Our DFT code, r²SCAN single point (4 atoms, 144 k-points): 5 s on 4 vCPUs (Intel Xeon).", "Our DFT code, r²SCAN DFPT Γ-point phonons, permittivity and Born charges with their ground state (4 atoms, 288 k-points, 1,125-point k-mesh for the density and further k-points of its own for the field's response): 25 s on 16 vCPUs (AMD EPYC).", "pydefect, finite-size charge corrections: 5 s on 4 vCPUs (AMD EPYC)."]}}